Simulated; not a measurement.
{"formula": "Dy5Tl3", "space_group": "P6_3/mcm", "property": "surface energy and work function", "of": {"face": "(0 0 0 1)", "termination": "half a plane of Dy, with Dy3Tl3 at 1.66 Å beneath it as cut"}, "method": {"name": "r²SCAN on a slab", "program": "our DFT code", "known_error": "In our r²SCAN tests, work functions were 0.2 eV too low on average and up to 0.7 (37 faces of 16 crystals), and five elements' mean surface energies within 21% of measurement; compounds' are untested."}, "notes": ["The surface stress is rough: in our test on one face of a metal, it went from 0.8 to 1.9 N/m with the mesh and the thickness.", "The cut leaves half of one plane on each side, and a face that ends in a whole plane can have very different values.", "The cut breaks 20.1 Dy–Dy (3.32 to 3.94 Å), 17.3 Dy–Tl (3.19 to 3.64 Å) and 4.3 Tl–Tl (3.75 Å) bonds per nm², for the two new faces together.", "The slab is bare and stoichiometric. A learned potential (PET-OMat) chose its cut and starting positions, from which r²SCAN relaxed it, with its middle held. A reconstruction may have been missed, and no other thickness was tried.", "The values leave out spin–orbit coupling.", "The remaining notes are on the crystal's structure and ground state.", "Dy is calculated as trivalent, with its 4f electrons held in the core, so their moment and levels are left out. Its PAW file is pslibrary's, regenerated with an added f projector that was set by agreement with VASP.", "The ground state's values with spin–orbit coupling are our DFT code's without it, plus the changes that VASP finds in r²SCAN, since our DFT code can't add it with our PAW files that hold 4f electrons in the core."], "values": {"surface_energy_J_per_m2": 1.02, "work_function_eV": 3.07, "tensile_surface_stress_averaged_over_directions_N_per_m": 0.2, "outer_atoms_move_out_from_slab_middle_A": {"Dy": -0.16}}, "structure": {"cell": {"a": 8.959, "c": 6.639}, "sites": [["Dy", "4d", "1/3", "2/3", 0], ["Dy", "6g", 0.2367, 0, 0.25], ["Tl", "6g", 0.5976, 0, 0.25]], "relaxed_in": "r²SCAN", "starting_structure": "a calculated one from the Materials Project", "slab": {"atoms": 32, "thickness_A": 13.3, "surface_cell": {"a": 8.96, "b": 8.96, "gamma": 120.0}}}, "ground_state": {"method": "r²SCAN", "program": "our DFT code", "energy_above_hull_meV_per_atom": 15, "magnetic_order_without_4f_moments": "none"}, "notes_on_the_results": {"notes": ["Another cut of this face gives 0.99 J/m², as the mean of its two sides.", "The remaining notes are on the crystal's structure and ground state.", "Its lanthanide's own metal may have a lower magnetic order or stacking than we have counted, which could raise the energy above the hull slightly.", "In r²SCAN the crystal came out without moments, but a metal with much Dy can have a lower state with weak 5d moments, as the element has. The crystal's height above the hull, if any, would then be slightly too high."]}, "run_times": {"this_property": ["The learned potential PET-OMat, first guess at the structure, which DFT may not use (16 atoms): 9 s on 4 vCPUs (AMD EPYC).", "The learned potential PET-OMat, screening and relaxations of candidate slabs, 4 runs: from 1.7 min (at most 170 atoms, 1 face) to 8.4 min (at most 112 atoms, 12 faces) on 16 vCPUs (AMD EPYC), summing to 14 min.", "Our DFT code, r²SCAN relaxation in a fixed cell, 5 runs (cell with vacuum): from 37 s (32 atoms, 25 k-points, 5 steps) to 2.1 min (32 atoms, 30 k-points, 6 steps) on 16 vCPUs, summing to 6.6 min.", "Our DFT code, r²SCAN single point, 8 runs: from 17 s (16 atoms, 490 k-points) to 2.8 min (48 atoms, 35 k-points, cell with vacuum) on 16 vCPUs (AMD EPYC), summing to 9.1 min.", "Together these used 8.0 vCPU-hours.", "These runs were for 5 cuts of its faces together."]}}